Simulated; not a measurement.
{"formula": "CaAg2GeS4", "space_group": "I-42m", "property": "surface energy and band edges", "of": {"face": "(1 0 0)", "termination": "2 S, with CaAg2Ge at 1.28 Å beneath it as cut"}, "method": {"name": "r²SCAN on a slab, with HSE06 for the band edges that are marked so", "program": "dft", "known_error": "In our tests on ten faces, ionisation energies were on average 0.4 eV off in HSE06 and 0.8 in r²SCAN, and up to 1.1 and 1.7 too low (MgO), and seven faces' affinities 0.3 and 0.4 eV off on average, and up to 0.9 and 1.2; the surface energy is untested."}, "notes": ["The cut breaks 8.1 Ag–S (2.60 Å) bonds per nm², besides 8.1 Ca–S (3.38 Å) contacts, for the two new faces together.", "The slab is bare and stoichiometric. A learned potential (PET-OMat) chose its cut and starting positions, from which r²SCAN relaxed it, with its middle held. A reconstruction may have been missed.", "The remaining notes are on the crystal's structure and ground state.", "r²SCAN puts Cu's and Ag's filled d levels too high, so such a compound's gap is typically 0.6 to 1.1 eV too narrow, and can close."], "caution": "Some of these results are doubtful; see the notes after them.", "values": {"surface_energy_J_per_m2": null, "ionisation_energy_eV": 5.0, "electron_affinity_eV": 4.55, "ionisation_energy_hse06_eV": 5.41, "electron_affinity_hse06_eV": 4.38, "gap_at_face_eV": 0.45, "tensile_surface_stress_averaged_over_directions_N_per_m": 1.4, "outer_atoms_move_out_from_slab_middle_A": {"S": 0.03}}, "structure": {"cell": {"a": 6.976, "c": 7.118}, "sites": [["Ag", "4d", 0, 0.5, 0.25], ["Ca", "2a", 0, 0, 0], ["Ge", "2b", 0, 0, 0.5], ["S", "8i", 0.1832, 0.1832, 0.3193]], "relaxed_in": "r²SCAN", "starting_structure": "a calculated one from the Open Quantum Materials Database", "slab": {"atoms": 40, "thickness_A": 17.4, "surface_cell": {"a": 6.98, "b": 7.12, "gamma": 90.0}}}, "ground_state": {"method": "r²SCAN", "program": "dft", "energy_above_hull_meV_per_atom": 37, "magnetic_order": "none"}, "notes_on_the_results": {"notes": ["Relaxed in a learned potential, the crystal would itself distort in this face's cell. That may have lowered the surface energy by up to 0.03 J/m², so it isn't given as a value. The slab's free planes may have distorted too, so its other values are less sure."]}, "run_times": {"this_property": ["The learned potential PET-OMat, first guess at the structure, which DFT may not use (8 atoms): 8 s on 4 vCPUs (AMD EPYC).", "The learned potential PET-OMat, screening and relaxations of candidate slabs, 2 runs (at most 128 atoms): 64 s (1 face) and 5.4 min (13 faces) on 16 vCPUs (AMD EPYC).", "r²SCAN relaxation in a fixed cell, 4 runs (cell with vacuum): from 34 s (24 atoms, 16 k-points, 5 steps) to 5.8 min (80 atoms, 12 k-points, 11 steps) on 16 vCPUs (Intel Xeon), summing to 8.6 min.", "r²SCAN single point, 4 runs: from 32 s (8 atoms, 200 k-points) to 77 s (24 atoms, 20 k-points, cell with vacuum) on 4 vCPUs (Intel Xeon), summing to 3.2 min.", "r²SCAN single point, 3 runs (cell with vacuum): from 23 s (80 atoms, 12 k-points) to 85 s (48 atoms, 12 k-points) on 16 vCPUs, summing to 2.5 min.", "r²SCAN single point with band energies, 2 runs (cell with vacuum): 34 s (40 atoms, 20 k-points, bands at 16 k-points) and 5.7 min (80 atoms, 12 k-points, bands at 14 k-points) on 16 vCPUs (Intel Xeon).", "r²SCAN single point with band energies (8 atoms, 5×5×5 k-mesh, bands at 1 k-point): 18 s on 4 vCPUs (Intel Xeon).", "HSE06 single point with band energies (8 atoms, 5×5×5 k-mesh, bands at 1 k-point): 19 s on 16 vCPUs (AMD EPYC).", "HSE06 single point (24 atoms, 9 k-points, cell with vacuum): 26 s on 16 vCPUs (AMD EPYC).", "Together these used 6.8 vCPU-hours.", "These runs were for 2 cuts of its faces together."]}}